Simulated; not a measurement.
{"property": "core-level binding energies and their shifts (XPS)", "surface": "bare Rh(111)", "species": "B2H6 (diborane), after a reaction on the surface. It is split into B2H5 (bonded to the surface's Rh) and H (bonded to the surface's Rh). Within the adsorbate 2 B–H bonds opened.", "structure_from": "r²SCAN+rVV10 in our DFT code relaxed it, after a search with a learned potential. That search was for the whole adsorbate and met this product on the way, so other products may lie lower, and the barrier to it wasn't calculated. In that functional it lies at -3.23 eV from the clean slab and the free adsorbate.", "series": ["Core levels of the products of the adsorption of B2H6 on the close-packed faces of bare metals, changing the metal"], "slab": "The slab was cut from the bulk crystal, with 4 atomic layers. The lowest 2 are held at the bulk's places. Here its cell has 64 Rh, 2 B and 6 H in all, on 0.99 nm², which makes 1.01 of the added species per nm².", "definition": "A binding energy is the energy that takes one electron out of that atom's core shell, with the other electrons relaxed and the nuclei held, as in the main line of an X-ray photoelectron spectrum (XPS). It counts from the Fermi level. For a shift from a gas, the clean face's work function is added. A shift is this line less the other, so that a positive one is a higher binding energy. Its initial-state part is the change in the depth of the shell's Kohn–Sham level without a hole, and its final-state part is the rest, which is negative where the hole is better screened. Satellites, multiplets and vibrations are left out.", "method": "Plane-wave PAW DFT in VASP 6.6.1, in r²SCAN, RPBE and PBEsol, all on that one structure, with a cutoff of 450 eV, real-space projectors, Gaussian smearing of 0.15 eV, a Γ-centred 3×3 mesh, and the Coulomb kernel cut off across the vacuum. The PAW files are Rh, B and H. Each energy is the difference of two self-consistent total energies, with and without the hole (ΔSCF). The hole is spherical and has no spin, and the rest of the core is frozen. The runs have no spin. The electron goes to the Fermi level. Our own classical correction, for a charge and its mirror image with the calculated dipole, takes out the repulsion of the hole's periodic images. Charges are Bader's, from critic2, and count the hole's own. They're only a rough guide to a shift, since a hole makes its atom's basin swell, and the border between two atoms of one element moves easily. So a species' gain of Bader electrons overstates what the hole draws from the slab, most of all where its atom is bonded to the surface. A bond here is a distance within about 0.4 Å of the sum of two covalent radii.", "scale": "The calculation gives only differences, so each functional is made to match one measured line of each element, which no shift depends on: B 1s at 199.98 eV in BCl3 gas (as given by Beach, 1985); Rh 3d5/2 at 307.2 eV from the Fermi level in rhodium (as given by the X-Ray Data Booklet).", "known_errors": "Our lab check was on faces of metals, clean and with atoms or small molecules. r²SCAN missed 19 measured shifts of the substrate's own top atoms by 0.07 eV on average, or 20% of their mean size (RPBE by 0.06 eV and PBEsol by 0.06 eV), and by 0.1 at most, and had the right sign in 15 of the 15 of 0.2 eV or more. It missed 34 binding energies by 0.20 eV on average, or 0.05% (RPBE by 0.26 eV and PBEsol by 0.27 eV), and by 0.7 at most. In a change of those from one species or surface to another it missed by 0.29 eV, or 23% of the changes' mean size. That met our own marks. It had no case like this one, with such a species on this sort of substrate, so these values' errors may be larger. On the molecules by which we chose the PAW files, r²SCAN's shifts differed on average from those of all-electron PySCF, whose whole core relaxes, by 0.10 eV for B (3%; 5 molecules; 0.12 eV in the final-state part alone). No all-electron calculation has tested the frozen core of Rh. In tests on Al, Cu or Ru, a line moved by 0.02 eV on average and 0.07 at most with the holes twice as far apart, at the same coverage (6 holes, in PBEsol); by 0.01 eV on average and 0.02 at most with a finer k-mesh (6 holes, in PBEsol); by 0.04 eV on average and 0.14 at most with a cutoff of 600 eV and exact projectors (6 holes, in r²SCAN). At the top of a tall species the holes' distance moved one by 0.11 eV. No thicker slab of a metal was tested. No shift of a surface species from a free molecule was checked against measurements, and such a one also has the error of the face's vacuum level. The lines are for this coverage, and include the field of the species in the other cells. In three PBEsol tests outside metals, a quarter of the coverage moved a line by 0.14 to 0.37 eV, or 14 to 27% of the species' change to the vacuum level. A line also depends on its structure: bonds 0.02 Å shorter moved one molecule's Hf 4f by 0.22 eV.", "substrate": {"about": "Its own lines are of a hole in a supercell of 64 atoms of the bulk crystal, at the slab's calculated lattice. The scales' crystals have lattices of their own, so even a pure metal's line can differ a little from the one that sets its scale.", "binding_energy_eV": {"Rh 3d5/2": {"r²SCAN": 307.22, "RPBE": 307.22, "PBEsol": 307.22}}, "clean_face's_work_function_eV": {"r²SCAN": 5.14, "RPBE": 4.97, "PBEsol": 5.29}, "work_function_with_the_species_in_r²SCAN_eV": 4.95}, "lines": [{"line": "B 1s", "atom": "B1", "which_is": "B in B2H5, bonded to 3 H and B, and to 2 Rh of the surface", "atoms_like_it_with_itself": 2, "bond_lengths_ang": {"H": [1.21, 1.34, 1.4], "B": [1.85], "surface Rh": [2.14, 2.18]}, "height_over_the_clean_face's_outermost_heavy_atom_ang": 1.8, "binding_energy_eV": {"r²SCAN": 188.93, "RPBE": 189.31, "PBEsol": 189.19}, "shifts": [{"from": "free B2H6's B bonded to 4 H and B", "eV": {"r²SCAN": -2.73, "RPBE": -2.82, "PBEsol": -2.53}, "initial-state_part_in_r²SCAN_eV": 0.98, "final-state_part_in_r²SCAN_eV": -3.71}], "in_r²SCAN": {"bader_charge_without_and_with_the_hole_e": [1.23, -0.34], "species'_gain_of_bader_electrons_with_the_hole": 1.05, "correction_for_the_hole's_images_already_included_eV": -0.01}}, {"line": "Rh 3d5/2", "atom": "Rh2", "which_is": "surface Rh bonded to H and 9 Rh, and to 2 B of the species", "atoms_like_it_with_itself": 1, "bond_lengths_ang": {"H": [1.83], "Rh": "2.69 to 2.75", "species B": [2.14, 2.14]}, "height_over_the_clean_face's_outermost_heavy_atom_ang": 0.1, "binding_energy_eV": {"r²SCAN": 307.39, "RPBE": 307.35, "PBEsol": 307.3}, "shifts": [{"from": "the substrate's own line", "eV": {"r²SCAN": 0.17, "RPBE": 0.13, "PBEsol": 0.08}, "initial-state_part_in_r²SCAN_eV": -0.16, "final-state_part_in_r²SCAN_eV": 0.33}], "in_r²SCAN": {"bader_charge_without_and_with_the_hole_e": [-0.11, -0.2], "correction_for_the_hole's_images_already_included_eV": 0.0}}, {"line": "Rh 3d5/2", "atom": "Rh3", "which_is": "surface Rh bonded to H and 9 Rh", "atoms_like_it_with_itself": 2, "bond_lengths_ang": {"H": [1.84], "Rh": "2.63 to 2.74"}, "height_over_the_clean_face's_outermost_heavy_atom_ang": 0.0, "binding_energy_eV": {"r²SCAN": 306.8, "RPBE": 306.8, "PBEsol": 306.79}, "shifts": [{"from": "the substrate's own line", "eV": {"r²SCAN": -0.42, "RPBE": -0.42, "PBEsol": -0.43}, "initial-state_part_in_r²SCAN_eV": -0.48, "final-state_part_in_r²SCAN_eV": 0.06}], "in_r²SCAN": {"bader_charge_without_and_with_the_hole_e": [0.0, -0.12], "correction_for_the_hole's_images_already_included_eV": 0.0}}, {"line": "Rh 3d5/2", "atom": "Rh4", "which_is": "surface Rh bonded to H and 9 Rh, and to B of the species", "atoms_like_it_with_itself": 2, "bond_lengths_ang": {"H": [1.67], "Rh": "2.65 to 2.74", "species B": [2.19]}, "height_over_the_clean_face's_outermost_heavy_atom_ang": 0.1, "binding_energy_eV": {"r²SCAN": 307.33, "RPBE": 307.29, "PBEsol": 307.26}, "shifts": [{"from": "the substrate's own line", "eV": {"r²SCAN": 0.11, "RPBE": 0.07, "PBEsol": 0.04}, "initial-state_part_in_r²SCAN_eV": -0.14, "final-state_part_in_r²SCAN_eV": 0.25}], "in_r²SCAN": {"bader_charge_without_and_with_the_hole_e": [-0.01, -0.13], "correction_for_the_hole's_images_already_included_eV": 0.0}}], "agreement_of_the_functionals": {"shifts_whose_sign_they_agree_on": 2, "shifts_whose_sign_they_disagree_on": 0, "other_shifts_within_0.1_eV_of_zero_in_one_or_more": 2, "their_mean_span": "0.11 eV, or 13% of the shifts' mean size"}, "clean_face's_top_atoms'_binding_energies_in_r²SCAN_eV": ["Rh bonded to 9 Rh, 0.0 Å deep: 306.79", "Rh bonded to 12 Rh, 2.2 Å deep: 307.41"], "structure": {"about": "In Å, with z along the outward normal. The atoms with lines are numbered, and the rest of the species and the slab's nearest atoms follow.", "cell_ang": [[10.714, 0.0, 0.0], [-5.357, 9.279, 0.0], [0.0, 0.0, 20.0]], "atoms": ["B1 0.00 0.00 0.00", "Rh2 1.32 0.31 -1.65", "Rh3 -2.65 7.22 -1.75", "Rh4 0.00 2.65 -1.68", "B 0.93 1.61 0.00", "H 1.85 1.95 0.69", "H 0.06 2.70 -0.01", "H -1.38 0.20 -0.01", "H 0.20 0.95 0.92", "H 0.16 -0.98 0.69", "Rh -1.37 0.28 -1.68", "H 2.72 -0.50 -0.78", "Rh -1.33 4.94 -1.78", "Rh -2.66 5.70 -3.92", "Rh -4.01 4.93 -1.77", "Rh -1.33 8.03 -3.92", "Rh 1.36 4.95 -1.78", "Rh 0.01 -2.06 -1.75", "Rh -4.00 8.03 -3.92", "Rh 2.71 2.63 -1.75", "Rh 0.02 7.25 -1.78", "Rh -1.32 3.37 -3.91", "Rh -2.69 2.63 -1.77", "Rh 0.02 1.06 -3.91", "Rh 1.35 3.37 -3.92", "Rh -1.29 9.58 -1.75", "Rh 2.69 1.06 -3.92", "Rh 2.68 7.24 -1.78", "Rh 1.34 9.57 -1.78"]}, "run_times": ["the ground state of a slab in VASP, in PBEsol and then RPBE and then r²SCAN (72 atoms): 1,314 s on 16 vCPUs (Intel Xeon).", "a core hole of a slab in VASP, in PBEsol and then RPBE and then r²SCAN, 4 runs (72 atoms): 1,444 to 2,597 s each on 16 vCPUs (AMD EPYC)."]}